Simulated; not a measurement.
{"formula": "HgBeSe2", "space_group": "Pna2_1", "property": "point defect", "of": {"defect": "Be vacancy"}, "method": {"name": "HSE06 supercell at one k-point, with the atoms held where r²SCAN left them after a search in PBEsol, and corrected for its size", "program": "VASP 6.6.1, with our DFT code for the band gap and the permittivities, and pydefect 0.10.1 for the correction", "known_error": "This sort of defect wasn't checked systematically, but donors' levels deeper than 0.1 eV were 0.3 eV from measured ones on average, and anion vacancies' 0.5 eV; it binds localised holes less deeply than our study in r²SCAN, by up to 2 eV in the widest gaps."}, "notes": ["Charges from +4 to −2 were calculated, in a supercell of 48 atoms whose images lie 9.5 Å apart. There, at one mean-value k-point, away from Γ, VASP relaxed 41 defect structures with PBEsol, and then, with r²SCAN, the best at each charge that the defect held. A relaxation stops, often at its first step in the second functional, once it is predicted to gain under 4 meV more in the first or 8 meV in the second, and that gain is counted. One that runs out of steps may have up to 50 meV left. The size correction (after Kumagai and Oba) uses a static permittivity of 13.3 to 14.6 by axis.", "At a charge of 0 or above, the vacancy's holes can bond the anions around it in many ways. So further starting structures brought those anions together, or moved one towards the empty site. The most promising new structures, if any, were also relaxed in r²SCAN, and count where it finds them clearly lower. A still lower one isn't ruled out.", "Only the nearest neighbours are listed, so longer bonds may be left out.", "The remaining notes are on the crystal's structure and ground state.", "The gap in r²SCAN is typically 20 to 30% too narrow, by our tests.", "With spin–orbit coupling a gap in r²SCAN is usually too narrow, so it needn't be nearer the real one than the gap without."], "caution": "Some of these results are doubtful; see the notes after them.", "values": {"host_band_gap_eV": 1.92, "stable_charges": [2, 0, -2], "further_charges_may_be_stable": true, "transition_levels": [{"charges": "+2/0", "above_valence_band_eV": 0.49, "below_conduction_band_eV": 1.42}, {"charges": "0/-2", "above_valence_band_eV": 0.73, "below_conduction_band_eV": 1.19}]}, "structure": {"cell": {"a": 6.797, "b": 8.027, "c": 6.567}, "sites": [["Hg", "4a", 0.0879, 0.1249, 0], ["Be", "4a", 0.0712, 0.6256, 0.0068], ["Se", "4a", 0.0536, 0.5962, 0.6653], ["Se", "4a", 0.1103, 0.1527, 0.5978]], "relaxed_in": "r²SCAN", "starting_structure": "a calculated one from the Alexandria database"}, "ground_state": {"method": "r²SCAN", "program": "our DFT code", "energy_above_hull_meV_per_atom": 30, "magnetic_order": "none"}, "notes_on_the_results": {"notes": ["VASP then ran HSE06 on eight of the defect's structures and on the perfect cell, with the atoms held. Those are the states that were stable in r²SCAN or might become so, and the hybrid hasn't tested any other charge. The valence-band top is the perfect cell's highest level, moved by r²SCAN's step from its k-point to the true top, and the gap of 1.9 eV is HSE06's by our DFT code. These values leave out spin–orbit coupling, which narrows the ground state's gap by 0.10 eV.", "As the Fermi level rises through the gap, the defect's charge goes from +2 to 0, then −2. (+2/0) lies 0.49 eV above the valence-band top and 1.42 eV below the conduction-band bottom. It takes more than one electron at once (negative U), and there the charge +1 lies 0.41 eV higher. (0/−2) lies 0.73 eV above the valence-band top and 1.19 eV below the conduction-band bottom. It takes more than one electron at once, but there the charge −1 lies 0.07 eV higher, so near that a negative U isn't shown.", "Counting from the valence-band top, the study from r²SCAN's energies, in the same gap, has (+2/0) at 0.40 eV; (0/−1) unsettled at 0.49 eV; (−1/−2) at 0.78 eV. That study's energy at a charge of −1 isn't plain r²SCAN's, whose self-interaction tends to spread a carrier. The trapped hole's energy is taken from its orbital, as calculated in the same structure without that carrier.", "At a charge of −2, its 4 nearest Se (at first 2.23 to 2.26 Å away) move by under 0.05 Å on average. At a charge of 0, its 4 nearest Se (at first 2.23 to 2.26 Å away) move by up to 0.3 Å inwards, and two Se have formed a bond of 2.42 Å. At a charge of +2, one Se atom nearby moves 1.7 Å towards the site, and then has 2 Se at 2.37 Å.", "With self-interaction taken out, the study in r²SCAN traps a hole 0.78 eV from the valence-band top, at a charge of −1. Methods can differ by half an eV or more on such a carrier, even on one structure."]}, "run_times": {"this_property": ["Our DFT code, r²SCAN single point (16 atoms, 36 k-points): 16 s on 4 vCPUs (AMD EPYC).", "Our DFT code, HSE06 single point (16 atoms, 54 k-points): 5.3 min on 16 vCPUs (Intel Xeon).", "Our DFT code, r²SCAN single point with band energies (16 atoms, 54 k-points, bands at 4 k-points): 27 s on 4 vCPUs (AMD EPYC).", "Our DFT code, r²SCAN DFPT Γ-point phonons, permittivity and Born charges with their ground state (16 atoms, 72 k-points, further k-points of its own for the field's response): 3.0 min on 16 vCPUs (AMD EPYC).", "pydefect, finite-size charge corrections, 48 runs: 2 to 4 s each on 4 vCPUs (AMD EPYC), summing to 2.0 min.", "Its runs, timed or not, include those on the perfect crystal, and the semilocal search for the defect's structures."]}}